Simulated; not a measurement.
{"formula": "YPd2Zn4", "space_group": "P4_2/mnm", "property": "orbital make-up of the electronic states", "method": {"name": "r²SCAN, with Löwdin's projections of the states", "program": "our DFT code", "known_error": "In our tests on 61 crystals, our DFT code and VASP agreed within 0.05 eV on a centre and 1 point on a share nine times in ten, but another choice of orbitals often changes a share by 10 to 60% of itself, and typically moves a centre by 0.1 eV, or by 0.3 for an early metal's d and 0.7 for a metal's p."}, "notes": ["Our DFT code projects the states on free atoms' orbitals, made orthogonal by Löwdin's method, and our own script averages over energy, so counts and shares are approximate.", "A shell's centre is the mean energy of the middle 80% of its filled states, over all its element's atoms, and its marks are the means around their 10% and 90% points. Its count includes its share of the bonds, so a formally empty shell has one too.", "In our tests against measurement (in arXiv:1505.05245 and arXiv:2007.11150), r²SCAN put the d states of Zn and Cd 1.6 to 3.2 eV too high.", "Energies are from the Fermi level, and states are counted down to −12 eV, or −17 for Y 4d and Zn 3d. A shell may have gaps between its marks, so its centre is a mean and needn't be a level. Weight in a distant band can pull a mark far out, and the centre too.", "Densities of states are of both spins, and are converged to about 5%, except beside narrow peaks and in dips. Those at the Fermi level are averaged over about 0.1 eV, so beside a steep edge they take in its tail.", "The d shell of Y is wide enough to take in part of the neighbours' states, so its weight in the filled states and at the Fermi level can be too high."], "caution": "Some of these results are doubtful; see the notes after them.", "structure": {"cell": {"a": 7.373, "c": 4.273}, "sites": [["Y", "2a", 0, 0, 0], ["Pd", "4f", 0.2814, 0.2814, 0], ["Zn", "8i", 0.1444, 0.5995, 0]], "relaxed_in": "r²SCAN", "starting_structure": "a calculated one from the Alexandria database"}, "values": {"filled_shells": {"Y 4d": {"electrons_per_atom": 2.3, "centre_eV": -2.65, "lower_mark_eV": -6.2, "upper_mark_eV": -0.3}, "Pd 4d": {"electrons_per_atom": 9.5, "centre_eV": -3.47, "lower_mark_eV": -5.1, "upper_mark_eV": -2.5}, "Zn 3d": {"electrons_per_atom": 10.0, "centre_eV": -7.5, "lower_mark_eV": -8.0, "upper_mark_eV": -7.0}}, "states_at_the_fermi_level_per_eV_per_atom": 0.34, "mean_states_per_eV_per_atom_in_ranges_from_the_fermi_level": {"−1.5 to 0 eV": 0.35, "−0.3 to 0 eV": 0.36, "0 to 0.3 eV": 0.33, "0 to 1.5 eV": 0.4}, "shares_at_the_fermi_level_percent": {"Y 4d": 33, "Pd 4d": 11, "Zn 3d": 1, "the rest": 55}, "states_at_the_fermi_level_per_eV_per_atom_of_its_element": {"Y 4d": 0.77, "Pd 4d": 0.13, "Zn 3d": 0.007}}, "ground_state": {"method": "r²SCAN", "program": "our DFT code", "energy_above_hull_meV_per_atom": 30, "magnetic_order": "none"}, "notes_on_the_results": {"notes": ["Within 1.5 eV of the Fermi level the density of states, per eV and atom and averaged over about 0.1 eV, is highest (0.55) at +1.10 eV. Within 1.5 eV of the Fermi level it is lowest (0.28) at −1.15 eV.", "The rest of the states lies in shells that aren't named, such as most elements' outer s, or in no orbital, as between the atoms. At the Fermi level it is so large that the named shells are a poor description. Most metals' empty p shells aren't projected on, so their neighbours' counts and shares take in part of that weight."]}, "run_times": {"this_property": ["Our DFT code, r²SCAN single point with density of states (14 atoms, 200 k-points, 1,215-point k-mesh for the density of states): 24 s on 16 vCPUs (AMD EPYC)."]}}